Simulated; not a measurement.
{"formula": "Ta3W3Mo2", "space_group": "Immm", "property": "electric field gradients and quadrupole couplings", "method": {"name": "r²SCAN", "program": "dft", "known_error": "In our tests on 74 crystals, 83 quadrupole couplings of various elements lay typically 10% from the measured ones, and within 25% four times in five, though small ones can be far off."}, "notes": ["The gradients are for atoms at rest. Vzz is the tensor's principal value of largest size. A coupling is the size of eQVzz/h, for the isotope's tabulated quadrupole moment Q (Stone, IAEA, INDC(NDS)-0833, 2021). A site's number counts its element's sites in the structure's order.", "Spin–orbit coupling is left out, which can move the gradients at and beside Ta and W. In our tests it moved some heavy elements' by next to nothing, and Bi's in Bi₂Se₃ by over half.", "We haven't compared a gradient at W1 and W2 with measurement, so the known error doesn't cover it."], "caution": "Some of these results are doubtful; see the notes after them.", "structure": {"cell": {"a": 3.202, "b": 4.552, "c": 18.103}, "sites": [["Ta", "2a", 0, 0, 0], ["Ta", "4j", 0.5, 0, 0.3747], ["W", "2c", 0.5, 0.5, 0], ["W", "4j", 0.5, 0, 0.1284], ["Mo", "4i", 0, 0, 0.2479]], "relaxed_in": "r²SCAN", "starting_structure": "a calculated one from the Alexandria database"}, "values": {"sites": {"Ta1": {"Vzz_1e21_V_per_m2": -1.1, "asymmetry": 0.11, "isotope": "181Ta", "quadrupole_coupling_size_MHz": 84.5, "highest_NQR_line_MHz": 18.1}, "Ta2": {"Vzz_1e21_V_per_m2": 2.85, "asymmetry": 0.24, "isotope": "181Ta", "quadrupole_coupling_size_MHz": 219, "highest_NQR_line_MHz": 46.6}, "W1": {"Vzz_1e21_V_per_m2": -3.41, "asymmetry": 0.64}, "W2": {"Vzz_1e21_V_per_m2": 1.86, "asymmetry": 0.6}, "Mo": {"Vzz_1e21_V_per_m2": 1.44, "asymmetry": 0.79, "Vzz_axis": "along a", "isotope": "95Mo", "quadrupole_coupling_size_MHz": 0.764, "highest_NQR_line_MHz": 0.209}}}, "ground_state": {"method": "r²SCAN", "program": "dft", "energy_above_hull_meV_per_atom": 37, "magnetic_order": "none"}, "notes_on_the_results": {"notes": ["By Löwdin's projections, Mo's d orbitals hold 5.29 electrons, and dxy + dx²−y² − (dxz + dyz)/2 − dz² is 0.00, with z along the axis of Vzz. These counts move charge from anions to cations, so they compare only between sites with like neighbours, and to about 0.03 electron. A positive imbalance makes Vzz more positive, but uneven p orbitals, which aren't counted, often outweigh it.", "At Ta1, Ta2, W1 and W2, a coarser mesh of k-points may change the gradient by up to a quarter, or by 0.04 × 10²¹ V/m² where it is small."]}, "run_times": {"this_property": ["r²SCAN single point with electric field gradients, 2 runs (8 atoms): 9 s (1,620 k-points) and 17 s (3,125 k-points) on 16 vCPUs (AMD EPYC).", "r²SCAN single point (8 atoms, 640 k-points): 27 s on 4 vCPUs (AMD EPYC).", "Together these used 8.7 vCPU-minutes."]}}